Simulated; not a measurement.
{"formula": "In2SbP", "space_group": "I-42d", "property": "Seebeck coefficient against doping and temperature", "of": {"carriers": "holes"}, "method": {"name": "Boltzmann equation at a constant relaxation time, on HSE06's bands with spin–orbit coupling, as our own script fitted them to its levels and r²SCAN's", "program": "The DFT code and BoltzTraP2 26.3.1", "known_error": "In our tests on 16 doped crystals with gaps under 1 eV in r²SCAN, it missed 66 measured coefficients by 20 μV/K in the median, and nine in ten by under 70."}, "notes": ["BoltzTraP2 interpolated the bands from 150 k-points that symmetry leaves distinct, and misses further points near the edges by about 1 meV.", "Each mass is that of one parabolic band with as many holes and the same conductivity or Seebeck coefficient. Those are of the holes alone, and count the undoped crystal's own among them.", "The values without an axis are for grains of all orientations side by side.", "While one sign of carrier conducts, the coefficient depends on how the relaxation time changes with energy, and not on its length. The second set of values has scattering in proportion to the density of states, which in doped crystals missed measurements by more, nearly always falling short, and sometimes had the wrong sign.", "Doping only moves the Fermi level in the static crystal's bands, which is crude at 10²¹ per cm³. Phonon drag and polarons are left out, and whether the crystal can be so doped or so heated isn't calculated.", "The remaining notes are on the crystal's structure and ground state.", "With spin–orbit coupling a gap in r²SCAN+rVV10 is usually too narrow, so it needn't be nearer the real one than the gap without."], "caution": "Some of these results are doubtful; see the notes after them.", "values": {"net_doping_per_cm3": [1e+18, 1e+19, 1e+20, 1e+21], "seebeck_coefficient_microvolt_per_K": {"300 K": [386, 216, 96, 34], "600 K": [530, 338, 171, 68], "900 K": [486, 410, 230, 98]}, "seebeck_coefficient_with_scattering_by_density_of_states_microvolt_per_K": {"300 K": [254, 101, 45, 10], "600 K": [394, 219, 90, 23], "900 K": [-332, 257, 135, 37]}, "seebeck_coefficient_by_axis_microvolt_per_K": {"a": {"300 K": [414, 234, 96, 34], "600 K": [538, 344, 171, 67], "900 K": [485, 412, 229, 96]}, "c": {"300 K": [353, 190, 96, 34], "600 K": [516, 326, 172, 69], "900 K": [487, 408, 231, 102]}}, "conductivity_over_relaxation_time_1e18_per_ohm_m_s": {"300 K": [0.077, 0.69, 5.7, 45], "600 K": [0.061, 0.59, 5.5, 45], "900 K": [0.061, 0.54, 5.2, 44]}, "conductivity_over_relaxation_time_by_axis_1e18_per_ohm_m_s": {"a": {"300 K": [0.063, 0.61, 5.6, 44], "600 K": [0.057, 0.56, 5.3, 43], "900 K": [0.059, 0.52, 5.0, 42]}, "c": {"300 K": [0.11, 0.84, 5.9, 49], "600 K": [0.069, 0.66, 5.8, 49], "900 K": [0.066, 0.59, 5.5, 48]}}, "undoped_seebeck_coefficient_microvolt_per_K": {"600 K": -448, "900 K": -293}, "undoped_seebeck_coefficient_with_scattering_by_density_of_states_microvolt_per_K": {"600 K": -575, "900 K": -374}, "undoped_seebeck_coefficient_by_axis_microvolt_per_K": {"a": {"600 K": -455, "900 K": -297}, "c": {"600 K": -434, "900 K": -287}}, "undoped_conductivity_over_relaxation_time_1e18_per_ohm_m_s": {"600 K": 0.003, "900 K": 0.054}, "undoped_conductivity_over_relaxation_time_by_axis_1e18_per_ohm_m_s": {"a": {"600 K": 0.0029, "900 K": 0.053}, "c": {"600 K": 0.0032, "900 K": 0.057}}, "undoped_carriers_of_each_sign_per_cm3": {"600 K": 6100000000000000.0, "900 K": 1.3e+17}, "fermi_level_below_the_valence_band_top_eV": {"300 K": [-0.04, 0.03, 0.14, 0.41], "600 K": [-0.16, -0.04, 0.11, 0.4], "900 K": [-0.32, -0.14, 0.06, 0.38]}, "conductivity_mass_in_electron_masses": {"300 K": [0.37, 0.41, 0.49, 0.62], "600 K": [0.47, 0.47, 0.52, 0.63], "900 K": [0.52, 0.52, 0.55, 0.65]}, "seebeck_mass_in_electron_masses": {"300 K": [0.43, 0.51, 0.74, 1.1], "600 K": [0.66, 0.69, 0.8, 1.2], "900 K": [0.81, 0.82, 0.89, 1.2]}, "highest_power_factor_over_relaxation_time_1e10_W_per_m_K2_s": {"300 K": 5.3, "600 K": 21, "900 K": 42}, "doping_at_that_power_factor_per_cm3": {"300 K": 1e+20, "600 K": 1e+21, "900 K": 1e+21}, "seebeck_coefficient_at_that_power_factor_microvolt_per_K": {"300 K": 85, "600 K": 68, "900 K": 98}, "with_a_coefficient_of_at_least_100_microvolt_per_K": {"highest_power_factor_over_relaxation_time_1e10_W_per_m_K2_s": {"300 K": 5.3, "600 K": 19, "900 K": 42}, "doping_at_that_power_factor_per_cm3": {"300 K": 9e+19, "600 K": 4e+20, "900 K": 9e+20}, "seebeck_coefficient_at_that_power_factor_microvolt_per_K": {"300 K": 101, "600 K": 101, "900 K": 101}}, "gap_of_these_bands_eV": 0.69}, "structure": {"cell": {"a": 6.208, "c": 12.323}, "sites": [["In", "8d", 0.2835, 0.25, 0.125], ["Sb", "4a", 0, 0, 0], ["P", "4b", 0, 0, 0.5]], "relaxed_in": "r²SCAN+rVV10", "starting_structure": "a calculated one from the Alexandria database"}, "ground_state": {"method": "r²SCAN+rVV10", "program": "dft", "energy_above_hull_meV_per_atom": 22, "magnetic_order": "none"}, "notes_on_the_results": {"notes": ["The bands are r²SCAN's, corrected by a fit to HSE06's own levels at 48 k-points. Near the edges the fit misses a point that is left out of it by about 1 meV, on average.", "The bands have a gap of 0.69 eV, against a gap of 0.39 eV in r²SCAN with spin–orbit coupling. HSE06 was made self-consistent on a thin k-mesh, which can widen a narrow gap by about 0.05 eV.", "Within 0.3 eV of their top, the valence bands have maxima at Γ (one valley).", "The undoped crystal's own electrons and holes change the coefficient by 10 μV/K or more up to 10¹⁸ per cm³ at 900 K, and the second set's often at heavier doping and lower temperature too. Those values hang on the gap, and on giving electrons and holes the same relaxation time.", "The undoped values hang on the gap, and the coefficient above all on the assumption that electrons and holes have the same relaxation time. At 600 K they hold only for a perfect crystal, since a real one's defects can outnumber so few carriers. At 300 K the gap is too wide for the sums to give them.", "The highest power factor is sought among the dopings of 10¹⁷ to 10²¹ per cm³ that give the coefficient the carriers' own sign, and leave the Fermi level within 0.5 eV of the gap. At 600 and 900 K it is still rising at one of those limits. At 300, 600 and 900 K its coefficient is under 100 μV/K in size, so the carriers' own conduction of heat would leave a poor thermoelectric.", "The remaining notes are on the crystal's structure and ground state.", "In r²SCAN+rVV10, a gap as narrow as this crystal's is often half the real one, or less."]}, "run_times": {"this_property": ["r²SCAN single point, 2 runs (8 atoms): 7 s (36 k-points) and 12 s (144 k-points) on 4 vCPUs (Intel Xeon 6975P-C).", "r²SCAN single point with band energies, 2 runs (8 atoms, 5×5×5 k-mesh): 10 s (bands at 3 k-points) and 19 s (bands at 61 k-points) on 4 vCPUs.", "r²SCAN+SOC single point with band energies, 4 runs (8 atoms, 75 k-points): from 14 s (bands at 22 k-points) to 32 s (bands at 67 k-points) on 16 vCPUs (AMD EPYC), summing to 98 s.", "r²SCAN+SOC single point with band energies (8 atoms, 75 k-points, bands at 5 k-points): 32 s on 4 vCPUs (AMD EPYC).", "Gaussian-process model of a hybrid's correction to the bands, 3 runs: 2 to 3 s each on 4 vCPUs (AMD EPYC), summing to 7 s.", "HSE06+SOC single point with band energies, 2 runs (8 atoms, 16 k-points, light settings): 5.1 min (bands at 19 k-points) and 5.3 min (bands at 24 k-points) on 16 vCPUs (AMD EPYC).", "BoltzTraP2, band interpolation and Boltzmann transport (8 atoms, 10 bands, 150 irreducible k-points): 10 s on 4 vCPUs (AMD EPYC).", "BoltzTraP2, band interpolation and search for valleys (8 atoms, 10 bands, 150 irreducible k-points): 9 s on 4 vCPUs (AMD EPYC).", "Together these used 3.3 vCPU-hours."]}}